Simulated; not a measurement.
{"formula": "C12H16FeN2O8", "space_group": "P-1", "property": "electric field gradients and quadrupole couplings", "method": {"name": "r²SCAN+rVV10", "program": "dft", "known_error": "In our tests on 74 crystals, none a known magnet or with a U, 83 quadrupole couplings lay typically 10% from the measured ones, but small ones can be far off, and in four salts with nearly degenerate d orbitals Fe's Mössbauer splittings were mostly 1.6 to 3 times too large."}, "notes": ["The gradients are for atoms at rest. Vzz is the tensor's principal value of largest size. A coupling is the size of eQVzz/h, for the isotope's tabulated quadrupole moment Q (Stone, IAEA, INDC(NDS)-0833, 2021). A site's number counts its element's sites in the structure's order.", "The gradients are those of the magnetic state, whose order, uneven filling of the orbitals or slight distortion can give a site a gradient or an asymmetry that the structure's symmetry forbids. Where it makes a site's atoms differ, the largest is given. An NQR line leaves out the hyperfine field of that order, which would split it.", "Our tests had no ²H, and no ¹⁴N in a molecule. Where water or a CH₃, NH₃ or NH₄ group turns, a measured coupling is an average, and can be far smaller.", "The remaining notes are on the crystal's structure and ground state.", "Without a U, the gap in r²SCAN+rVV10 of a compound with moments on an open d shell can be several times too narrow.", "r²SCAN+rVV10 can choose the wrong magnetic order, or give one to a crystal that really has none."], "caution": "Some of these results are doubtful; see the notes after them.", "values": {"sites": {"N": {"Vzz_1e21_V_per_m2": -7.24, "asymmetry": 0.21, "Vzz_axis": "at 59° to its shortest bond (to C)", "isotope": "14N", "quadrupole_coupling_size_MHz": 3.58, "highest_NQR_line_MHz": 2.87}, "H1": {"Vzz_1e21_V_per_m2": 2.78, "asymmetry": 0.08, "isotope": "2H", "quadrupole_coupling_size_MHz": 0.192, "highest_NQR_line_MHz": 0.148}, "H2": {"Vzz_1e21_V_per_m2": 3.3, "asymmetry": 0.12, "isotope": "2H", "quadrupole_coupling_size_MHz": 0.228, "highest_NQR_line_MHz": 0.178}, "H3": {"Vzz_1e21_V_per_m2": 3.26, "asymmetry": 0.13, "isotope": "2H", "quadrupole_coupling_size_MHz": 0.225, "highest_NQR_line_MHz": 0.177}, "H4": {"Vzz_1e21_V_per_m2": 2.89, "asymmetry": 0.03, "isotope": "2H", "quadrupole_coupling_size_MHz": 0.199, "highest_NQR_line_MHz": 0.151}, "H5": {"Vzz_1e21_V_per_m2": 2.89, "asymmetry": 0.04, "isotope": "2H", "quadrupole_coupling_size_MHz": 0.199, "highest_NQR_line_MHz": 0.152}, "H6": {"Vzz_1e21_V_per_m2": 2.61, "asymmetry": 0.13, "isotope": "2H", "quadrupole_coupling_size_MHz": 0.18, "highest_NQR_line_MHz": 0.141}, "H7": {"Vzz_1e21_V_per_m2": 3.41, "asymmetry": 0.14, "isotope": "2H", "quadrupole_coupling_size_MHz": 0.236, "highest_NQR_line_MHz": 0.185}, "H8": {"Vzz_1e21_V_per_m2": 2.73, "asymmetry": 0.09, "isotope": "2H", "quadrupole_coupling_size_MHz": 0.189, "highest_NQR_line_MHz": 0.146}, "Fe": {"Vzz_1e21_V_per_m2": 18.7, "asymmetry": 0.33}, "C1": {"Vzz_1e21_V_per_m2": 2.71, "asymmetry": 0.89}, "C2": {"Vzz_1e21_V_per_m2": 3.1, "asymmetry": 0.03}, "C3": {"Vzz_1e21_V_per_m2": 3.66, "asymmetry": 0.29}, "C4": {"Vzz_1e21_V_per_m2": 3.2, "asymmetry": 0.03}, "C5": {"Vzz_1e21_V_per_m2": 3.07, "asymmetry": 0.32}, "C6": {"Vzz_1e21_V_per_m2": 3.01, "asymmetry": 0.89}, "O1": {"Vzz_1e21_V_per_m2": -13.3, "asymmetry": 0.53, "isotope": "17O", "quadrupole_coupling_size_MHz": 8.2, "highest_NQR_line_MHz": 2.35}, "O2": {"Vzz_1e21_V_per_m2": -12.2, "asymmetry": 0.7, "isotope": "17O", "quadrupole_coupling_size_MHz": 7.54, "highest_NQR_line_MHz": 2.09}, "O3": {"Vzz_1e21_V_per_m2": -13.8, "asymmetry": 0.66, "isotope": "17O", "quadrupole_coupling_size_MHz": 8.55, "highest_NQR_line_MHz": 2.39}, "O4": {"Vzz_1e21_V_per_m2": -12.5, "asymmetry": 0.63, "isotope": "17O", "quadrupole_coupling_size_MHz": 7.71, "highest_NQR_line_MHz": 2.17}}}, "structure": {"cell": {"a": 6.258, "b": 6.655, "c": 9.231, "alpha": 95.66, "beta": 104.73, "gamma": 113.82}, "sites": [["N", "2i", 0.2435, 0.1457, 0.2296], ["H", "2i", 0.0502, 0.9074, 0.691], ["H", "2i", 0.0733, 0.6589, 0.8794], ["H", "2i", 0.1224, 0.3264, 0.8545], ["H", "2i", 0.1626, 0.6632, 0.5557], ["H", "2i", 0.2002, 0.2023, 0.5857], ["H", "2i", 0.2634, 0.7627, 0.0487], ["H", "2i", 0.3506, 0.2723, 0.8718], ["H", "2i", 0.4382, 0.7825, 0.8267], ["Fe", "1a", 0, 0, 0], ["C", "2i", 0.1469, 0.1447, 0.3442], ["C", "2i", 0.2864, 0.2043, 0.4977], ["C", "2i", 0.3053, 0.6747, 0.2977], ["C", "2i", 0.3589, 0.7189, 0.581], ["C", "2i", 0.4609, 0.7295, 0.4627], ["C", "2i", 0.4888, 0.2175, 0.2679], ["O", "2i", 0.0737, 0.5882, 0.2671], ["O", "2i", 0.1759, 0.8016, 0.9571], ["O", "2i", 0.2243, 0.2668, 0.9182], ["O", "2i", 0.4164, 0.7222, 0.2002]], "relaxed_in": "r²SCAN+rVV10", "starting_structure": "a measured one from the Crystallography Open Database"}, "ground_state": {"method": "r²SCAN+rVV10", "program": "dft", "energy_above_hull_meV_per_atom": 149, "magnetic_order": "ferromagnetic", "kind_of_order_is_decided_in_this_method": false}, "notes_on_the_results": {"notes": ["Where the asymmetry is near 1, Vzz's sign and axis say little.", "The remaining notes are on the crystal's structure and ground state.", "Its volume ends 6% smaller than in the measured structure from which it began. The calculation leaves out thermal and zero-point expansion.", "The magnetic order is undecided, since the lowest states are too close to rank with confidence."]}, "run_times": {"this_property": ["r²SCAN+rVV10 single point with electric field gradients, 2 runs (39 atoms, 144 k-points, spin-polarised): 1.9 to 2.3 min each on 16 vCPUs.", "r²SCAN+rVV10 single point (39 atoms, 144 k-points, spin-polarised): 5.6 min on 16 vCPUs (Intel Xeon).", "Together these used 2.6 vCPU-hours."]}}